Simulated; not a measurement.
{"formula": "TaTe4", "space_group": "P4/mcc", "property": "electron–phonon coupling and superconductivity", "method": {"name": "An attempt at harmonic phonons and their coupling to the electrons by linear response in PBEsol, with spin–orbit coupling, and then at the isotropic Eliashberg equations, with an assumed μ* of 0.13, the conventional value (arXiv:cond-mat/9604124), which we take at the phonons' root mean square energy", "program": "dft"}, "notes": ["The second relaxation and the linear response have no dispersion forces.", "The second relaxation has no spin–orbit coupling.", "It's in PBEsol since the DFT code's linear response in r²SCAN doesn't take spin–orbit coupling.", "The remaining notes are on the crystal's structure and ground state.", "A real form can lie above another if it is made at high pressure or temperature. DFT can also misrank two forms, as r²SCAN puts rutile above anatase, and hcp Co above bcc."], "caution": "Some of these results are doubtful; see the notes after them.", "values": {"electron_phonon_coupling_lambda": null, "superconducting_temperature_K": null}, "structure": {"cell": {"a": 6.551, "c": 6.859}, "sites": [["Ta", "2a", 0, 0, 0.25], ["Te", "8m", 0.1419, 0.3243, 0]], "relaxed_in": "r²SCAN+rVV10", "starting_structure": "a calculated one from the Materials Project"}, "ground_state": {"method": "r²SCAN+rVV10", "program": "dft", "energy_above_hull_meV_per_atom": 17, "magnetic_order": "none"}, "notes_on_the_results": {"notes": ["No value is given. Its phonons are real at the calculated wavevectors but come out imaginary between them, as they do in a crystal that is nearly unstable, or on a mesh that is too coarse. There were 2 runs, in which the phonons' mesh, the k-points and the Fermi surface's mesh stood for supercells of the following widths. At 11, 34 and 91 Å, some phonons came out imaginary between the calculated wavevectors, and λ was 1.90. At 14, 27 and 108 Å, some phonons came out imaginary between the calculated wavevectors, and λ was 1.27. No larger mesh was tried, by our limits on a calculation's memory and time.", "The run's numbers follow all the same. They may be far off.", "The DFT code relaxed the crystal again in PBEsol, where its volume is 2.7% smaller. Linear response gave its harmonic phonons and their coupling to the electrons, with spin–orbit coupling, on a mesh that stands for a supercell 14 Å wide. The electrons' smearing of 0.4 eV, with which the phonons were calculated, can hide a weak charge-density wave. For the sums over the Fermi surface, the phonons and their coupling were interpolated onto a much denser mesh.", "Coupling: λ = 1.27, with 0.36 states per eV per atom at PBEsol's Fermi level. The phonons that couple have a logarithmic mean of 4.7 meV and a root mean square of 7.3 meV, so λ⟨ω²⟩ = 68 meV². That product goes inversely as the mass of the atoms that move, so it weighs light atoms most, and compares the strength of scattering only between crystals of like masses. The highest phonon is 22.7 meV.", "Phonons under 3.6 meV give half of λ. Phonons this soft may be real, or too soft. In our test, r²SCAN gave Cd such phonons, and over twice its measured λ. By wavevector, the 22% of the zone that couples most strongly gives half. The three lowest of the 30 branches give 73%. By the atoms that move, Ta gives 0.58 and Te gives 0.69.", "Transition: the isotropic Eliashberg equations give 4.6 K with an assumed repulsion of μ* = 0.13 at the phonons' root mean square energy, 5.4 K with 0.10 and 4.0 K with 0.16. McMillan's formula gives 4.7 K, and Allen and Dynes's 5.1 K.", "The anisotropic equations, which let the gap vary over the Fermi surface as it can in a clean crystal, and follow the density of states away from the Fermi level, give 6.1 K. At a quarter of that temperature, the middle 90% of the states at the Fermi level have gaps of 0.23 to 1.41 meV, a spread of 135% of their mean.", "The coupling makes the electrons 1 + λ = 2.27 times as heavy, and with that their heat capacity over the temperature is γ = 9.50 mJ/(mol K²) per formula unit. The bands alone give a plasma energy of E = 2.2 eV and a Fermi speed of v = 0.38 × 10⁶ m/s, in the mean over directions. Without defects, the London penetration depth is then ħc√(1 + λ)/E = 137 nm. Mitrović's fit gives a superconducting gap of Δ = 0.819 meV for the isotropic transition, and so a coherence length of ħv/(πΔ(1 + λ)) = 42.8 nm.", "With an eighth of the points on the mesh for the Fermi surface, λ comes out 2% lower, and the transition within 0.1 K. The full mesh's density of states is within 3% of the converged one. These numbers are from the run at 14, 27 and 108 Å. At q = (0, 0, 0.5) and q = (0.5, 0.5, 0.5) in the reciprocal axes of the cell that is given, where a distortion would double the primitive cell, the phonons are merely interpolated, so an instability there could be missed. The usual correction of the interpolated phonons, from the Fermi surface's mesh, couldn't be had, so they are interpolated plainly, which can put λ a fifth or more off.", "The remaining notes are on the crystal's structure and ground state.", "The crystal lies 17 meV per atom above another structure of this formula, one from the Materials Project in space group P4/ncc."], "on_the_method": {"known_error": "In our tests on 11 heavy superconductors it gave 0.4 to 3.4 times the measured transition temperatures, and typically 0.8 times. Those runs had passed the checks that this one failed."}}, "run_times": {"this_property": ["PBEsol single point, 2 runs (10 atoms): 6 s (36 k-points) and 21 s (320 k-points) on 4 vCPUs (AMD EPYC).", "PBEsol relaxation (10 atoms, 128 k-points, 6 steps): 27 s on 4 vCPUs (AMD EPYC).", "PBEsol+SOC DFPT electron–phonon coupling with its ground state, Boltzmann resistivity and Eliashberg equations, 2 runs (10 atoms): 2.7 h (108 k-points, 4-point q-mesh, 2,048-point fine k- and q-mesh) and 7.0 h (64 k-points, 8-point q-mesh, 4,096-point fine k- and q-mesh) on 60 vCPUs (Intel Xeon).", "Together these used 586 vCPU-hours."]}}